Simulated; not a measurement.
{"formula": "NbFeSb", "space_group": "F-43m", "property": "Mössbauer parameters", "of": {"nucleus": "57Fe"}, "method": {"name": "r²SCAN", "program": "dft", "known_error": "In our tests its isomer shifts missed 37 measured ones by 0.07 mm/s on average, and its splittings were typically a quarter off, but far more in FeSi, FeP and FeSe and where d orbitals are nearly degenerate."}, "notes": ["The parameters are for atoms at rest.", "The isomer shift is against α-iron, at room temperature, from the density at the nucleus by a straight line that is fitted to measured shifts.", "The values leave out spin–orbit coupling."], "caution": "The crystal's structure or ground state is in some doubt; see the notes after the results.", "structure": {"cell": {"a": 5.925}, "sites": [["Nb", "4a", 0, 0, 0], ["Fe", "4c", 0.25, 0.25, 0.25], ["Sb", "4b", 0.5, 0.5, 0.5]], "relaxed_in": "r²SCAN", "starting_structure": "a calculated one from the Materials Project"}, "values": {"sites": {"Fe": {"isomer_shift_mm_per_s": 0.03, "quadrupole_splitting_mm_per_s": 0}}}, "ground_state": {"method": "r²SCAN", "program": "dft", "energy_above_hull_meV_per_atom": 0, "magnetic_order": "none"}, "notes_on_the_results": {"notes": ["By Löwdin's projections, Fe's d orbitals hold 7.14 electrons. These counts move charge from anions to cations, so they compare only between sites with like neighbours, and to about 0.03 electron.", "The remaining notes are on the crystal's structure and ground state.", "Without spin–orbit coupling, a narrow gap in r²SCAN of a compound of Sb, Te, Hg or Tl can be too wide as well as too narrow."]}, "run_times": {"this_property": ["r²SCAN single point with electric field gradients (3 atoms, 9×9×9 k-mesh): 6 s on 4 vCPUs (Intel Xeon).", "r²SCAN single point (3 atoms, 9×9×9 k-mesh): 5 s on 4 vCPUs (Intel Xeon).", "Together these used 44 vCPU-seconds."]}}